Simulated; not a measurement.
{"formula": "K3Li3As2", "space_group": "R-3m", "property": "refractive index and optical absorption", "method": {"name": "r²SCAN+rVV10 by independent particles, moved to HSE06's gap, without excitons, local fields, phonons or spin–orbit coupling", "program": "dft", "known_error": "In our tests on 54 crystals with direct gaps over 1.2 eV, it missed the refractive index measured below the gap by 3% on average, while Abbe numbers were about a quarter too high, and absorption near the edge was often only half the measured."}, "notes": ["The onsets share the error of HSE06's gap. In our tests on 150 semiconductors to which it gave 1 to 4 eV, HSE06 missed the measured gap by 0.3 eV on average, and was up to about 1 eV too narrow in ionic ones.", "The remaining notes are on the crystal's structure and ground state.", "The gap in r²SCAN+rVV10 is typically 20 to 30% too narrow, by our tests."], "caution": "Some of these results are doubtful; see the notes after them.", "structure": {"cell": {"a": 5.914, "c": 22.078}, "sites": [["K", "3a", 0, 0, 0], ["K", "6c", 0, 0, 0.3968], ["Li", "9d", 0.5, 0, 0.5], ["As", "6c", 0, 0, 0.2472]], "relaxed_in": "r²SCAN+rVV10", "starting_structure": "a calculated one, made by putting other elements into a structure from the Materials Project or the Crystallography Open Database and relaxing it with the learned potential PET-OMat"}, "values": {"refractive_index_at_long_wavelengths": 2.41, "electronic_permittivity": 5.79, "refractive_index_at_589_nm": 2.97, "refractive_index_at_589_nm_by_polarisation": {"across c": 3.02, "along c": 2.85}, "birefringence_at_long_wavelengths": 0.067, "birefringence_at_589_nm": 0.17, "abbe_number": null, "onset_of_direct_absorption_at_1_per_μm_eV": 1.83, "onset_above_band_gap_eV": 0.22, "onset_of_direct_absorption_at_10_per_μm_eV": 2.52, "direct_absorption_at_589_nm_per_μm": 4.3, "efficiency_of_an_ideal_solar_cell_0.5_μm_thick_by_direct_absorption_percent": 22.3}, "ground_state": {"method": "r²SCAN+rVV10", "program": "dft", "energy_above_hull_meV_per_atom": 37, "magnetic_order": "none"}, "notes_on_the_results": {"notes": ["Every transition is moved up by 0.20 eV, which makes the least direct gap 1.79 eV, as in HSE06. The band gap in HSE06 is 1.61 eV, and without phonons nothing is absorbed between the two.", "The transition across r²SCAN+rVV10's least direct gap, at Γ, is allowed: its Kane energy 2|p|²/m is 4.25 eV, as a mean over polarisations (6.4 across c and 0.00 along c). That is summed over the 4 transitions within about 0.03 eV of the lowest.", "Some polarisation reaches 1 per μm at 1.81 eV, and at 1.96 eV all of them do, a spread of 0.14 eV. By axis, it is first reached at 1.81 eV across c and 1.96 eV along c.", "Up to 9 eV, the mean ε₂, smoothed by 0.1 eV, has peaks of 10 at 3.0 eV, 13 at 3.6 eV, 4.5 at 5.3 eV and 1.8 at 7.5 eV.", "Light of 589 nm lies above the direct gap, so the index there is the real part of a complex one, which we haven't tested and which can change fast with the wavelength. The mean index rises by 0.6627 from 656 to 486 nm, for an Abbe number of 3.0, which doesn't count, since the crystal absorbs at or near those wavelengths.", "Sunlight (AM1.5G) offers 25.3 mA/cm² above the band gap of 1.61 eV, of which a film 500 nm thick on a mirror, with no reflection at its front, absorbs 18.6 by direct transitions. With only the radiative loss of a perfect absorber with that gap, a film's efficiency would be 22.3%."]}, "run_times": {"this_property": ["HSE06 single point with band energies (8 atoms, 108 k-points, bands at 3 k-points): 22 s on 16 vCPUs (Intel Xeon).", "r²SCAN+rVV10 single point with independent-particle optics (8 atoms, 108 k-points, 74 bands, k·p interpolation between the k-points): 14 s on 4 vCPUs (AMD EPYC).", "r²SCAN+rVV10 single point with independent-particle optics (8 atoms, 108 k-points, 1 k-point for the optics, 16 empty bands): 18 s on 4 vCPUs (Intel Xeon).", "Together these used 8.0 vCPU-minutes."]}}